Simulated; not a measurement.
{"formula": "Bi4O7", "space_group": "P-1", "property": "infrared spectrum", "method": {"name": "r²SCAN, from the harmonic vibrations at Γ and the Born charges", "program": "dft", "known_error": "In our tests of r²SCAN on 200 measured infrared and Raman lines of 41 crystals, half of the frequencies were within 1.6% and nine in ten within 7%, soft ones worst, but no intensity was compared with a measurement."}, "notes": ["By symmetry, the optical modes are 30Ag, seen in Raman spectra alone; and 33Au, seen in infrared spectra alone.", "The lines are at their harmonic, transverse frequencies. Stability away from Γ wasn't calculated. Only some are described one by one, mostly the strongest. Intensities are areas, averaged over directions and for a mole of the formula as it's written. A relative one has the largest as 100, and is null where symmetry forbids the line. Only the main shares of the kinetic energy are given. A line with no motion named may still stretch bonds.", "The values leave out spin–orbit coupling.", "The remaining notes are on the crystal's structure and ground state.", "The gap in r²SCAN is typically 20 to 30% too narrow, by our tests."], "caution": "Some of these results are doubtful; see the notes after them.", "structure": {"cell": {"a": 6.77, "b": 7.01, "c": 7.816, "alpha": 72.7, "beta": 88.79, "gamma": 76.6}, "sites": [["Bi", "1a", 0, 0, 0], ["Bi", "1b", 0, 0, 0.5], ["Bi", "2i", 0.2635, 0.4889, 0.3809], ["Bi", "2i", 0.2737, 0.5203, 0.8749], ["Bi", "2i", 0.4842, 0.0067, 0.7586], ["O", "2i", 0.1115, 0.9113, 0.7733], ["O", "2i", 0.102, 0.6819, 0.535], ["O", "2i", 0.1068, 0.6836, 0.1302], ["O", "2i", 0.2859, 0.0462, 0.4371], ["O", "2i", 0.2842, 0.0677, 0.0237], ["O", "2i", 0.4758, 0.376, 0.6905], ["O", "2i", 0.4739, 0.3386, 0.132]], "relaxed_in": "r²SCAN", "starting_structure": "a measured one from the Crystallography Open Database"}, "values": {"infrared_active_lines": 33, "strongest_line_cm-1": 193, "its_intensity_km_per_mol": 1121, "total_intensity_km_per_mol": 11148, "highest_polar_longitudinal_frequency_cm-1": 639, "lines": [{"frequency_cm-1": 51, "symmetry": "Au", "relative_intensity": 10, "raman_active": false, "kinetic_energy": "Bi 92%"}, {"frequency_cm-1": 193, "symmetry": "Au", "relative_intensity": 100, "raman_active": false, "kinetic_energy": "O 70%, Bi 30%"}, {"frequency_cm-1": 247, "symmetry": "Au", "relative_intensity": 63, "raman_active": false, "kinetic_energy": "O 83%, Bi 17%"}, {"frequency_cm-1": 256, "symmetry": "Au", "relative_intensity": 60, "raman_active": false, "kinetic_energy": "O 75%, Bi 25%"}, {"frequency_cm-1": 273, "symmetry": "Au", "relative_intensity": 48, "raman_active": false, "kinetic_energy": "O 79%, Bi 21%"}, {"frequency_cm-1": 314, "symmetry": "Au", "relative_intensity": 81, "raman_active": false, "kinetic_energy": "O 83%, Bi 17%"}, {"frequency_cm-1": 498, "symmetry": "Au", "relative_intensity": 59, "raman_active": false, "kinetic_energy": "O 96%", "motion": "stretches Bi–O"}, {"frequency_cm-1": 509, "symmetry": "Au", "relative_intensity": 81, "raman_active": false, "kinetic_energy": "O 96%", "motion": "stretches Bi–O"}, {"frequency_cm-1": 585, "symmetry": "Au", "relative_intensity": 59, "raman_active": false, "kinetic_energy": "O 96%", "motion": "stretches Bi–O"}, {"frequency_cm-1": 650, "symmetry": "Ag", "relative_intensity": null, "raman_active": true, "kinetic_energy": "O 99%", "motion": "stretches Bi–O"}], "all_absorbing_lines_cm-1": [51, 58, 62, 68, 83, 90, 113, 116, 118, 129, 146, 157, 176, 187, 193, 197, 221, 247, 256, 273, 287, 293, 314, 331, 366, 392, 467, 498, 509, 541, 576, 585, 589], "their_relative_intensities": [10, 12, 7, 2, 5, 2, 4, 2, 21, 18, 42, 13, 18, 35, 100, 9, 37, 63, 60, 48, 25, 39, 81, 14, 6, 35, 15, 59, 81, 8, 28, 59, 35]}, "ground_state": {"method": "r²SCAN", "program": "dft", "energy_above_hull_meV_per_atom": 0, "magnetic_order": "none"}, "notes_on_the_results": {"notes": ["The second strongest line, at 509 cm⁻¹, is 81% as strong as the strongest, so a small error could make them change places.", "The Born charges, as means over directions and each element's atoms, are 4.67 for Bi and −2.67 for O."]}, "run_times": {"this_property": ["r²SCAN DFPT Γ-point phonons, permittivity and Born charges with their ground state (22 atoms, 48 k-points, 6×6×6 k-mesh for the field's response in a reduced basis): 20 min on 16 vCPUs (AMD EPYC)."]}}